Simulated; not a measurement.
{"formula": "BaMoO4", "space_group": "I4_1/a", "property": "surface energy and band edges", "of": {"face": "(1 1 0)", "termination": "O, with O at 0.96 Å beneath it as cut"}, "method": {"name": "r²SCAN on a slab, with HSE06 for the band edges that are marked so", "program": "dft", "known_error": "In our tests on ten faces, ionisation energies were on average 0.4 eV off in HSE06 and 0.8 in r²SCAN, and up to 1.1 and 1.7 too low (MgO), and seven faces' affinities 0.3 and 0.4 eV off on average, and up to 0.9 and 1.2; the surface energy is untested."}, "notes": ["The band edges are the crystal's own, and leave out the face's states in the gap.", "The cut isn't flat, but goes round some atoms.", "The cut breaks 15.8 Ba–O (2.75 to 2.79 Å) bonds per nm², for the two new faces together.", "The slab is bare and stoichiometric. A learned potential (PET-OMat) chose its cut and starting positions, from which r²SCAN relaxed it, with its middle held. A reconstruction may have been missed.", "The remaining notes are on the crystal's structure and ground state.", "In a wide-gap oxide of Ti, V, Nb, Ta, Mo or W, the gap in r²SCAN is typically 0 to 15% below the measured edge of absorption, by our tests."], "caution": "The crystal's structure or ground state is in some doubt; see the notes after the results.", "values": {"surface_energy_J_per_m2": 0.62, "ionisation_energy_eV": 7.45, "electron_affinity_eV": 2.94, "ionisation_energy_hse06_eV": 8.21, "electron_affinity_hse06_eV": 2.62, "gap_at_face_eV": 4.03, "filled_surface_states_above_valence_top_eV": 0.47, "tensile_surface_stress_averaged_over_directions_N_per_m": 0.7, "outer_atoms_move_out_from_slab_middle_A": {"O": -0.13}}, "structure": {"origin_choice": 2, "cell": {"a": 5.615, "c": 12.761}, "sites": [["Ba", "4a", 0, 0.25, 0.125], ["Mo", "4b", 0, 0.25, 0.625], ["O", "16f", 0.1209, 0.0177, 0.7025]], "relaxed_in": "r²SCAN", "starting_structure": "a measured one from the Crystallography Open Database", "slab": {"atoms": 60, "thickness_A": 19.9, "surface_cell": {"a": 7.52, "b": 7.52, "gamma": 116.2}}}, "ground_state": {"method": "r²SCAN", "program": "dft", "energy_above_hull_meV_per_atom": 0, "magnetic_order": "none"}, "notes_on_the_results": {"notes": ["The remaining notes are on the crystal's structure and ground state.", "Learned potentials relaxed some other structures of this formula and put them higher, and DFT didn't calculate them, so one may still be lower."]}, "run_times": {"this_property": ["The learned potential PET-OMat, first guess at the structure, which DFT may not use (12 atoms): 8 s on 4 vCPUs (AMD EPYC).", "The learned potential PET-OMat, screening and relaxations of candidate slabs, 3 runs (at most 128 atoms): from 83 s (1 face) to 7.3 min (14 faces) on 16 vCPUs (Intel Xeon), summing to 10 min.", "r²SCAN relaxation in a fixed cell, 6 runs (9 k-points, cell with vacuum): from 18 s (24 atoms, 4 steps) to 5.8 min (60 atoms, 7 steps) on 16 vCPUs (AMD EPYC), summing to 11 min.", "r²SCAN single point, 7 runs: from 9 s (12 atoms, 4×4×4 k-mesh) to 98 s (24 atoms, 16 k-points, cell with vacuum) on 4 vCPUs, summing to 4.7 min.", "r²SCAN single point, 5 runs (cell with vacuum): from 10 s (36 atoms, 12 k-points) to 54 s (60 atoms, 9 k-points) on 16 vCPUs (AMD EPYC), summing to 2.1 min.", "r²SCAN single point with band energies, 3 runs (cell with vacuum): from 27 s (36 atoms, 16 k-points, bands at 38 k-points) to 95 s (48 atoms, 12 k-points, bands at 29 k-points) on 16 vCPUs, summing to 2.9 min.", "r²SCAN single point with band energies (12 atoms, 32 k-points, bands at 1 k-point): 6 s on 4 vCPUs (Intel Xeon).", "HSE06 single point with band energies (12 atoms, 32 k-points, bands at 1 k-point): 41 s on 16 vCPUs (Intel Xeon).", "HSE06 single point, 3 runs (cell with vacuum): from 5.2 min (24 atoms, 9 k-points) to 21 min (36 atoms, 4 k-points) on 16 vCPUs (Intel Xeon), summing to 34 min.", "Together these used 17 vCPU-hours.", "These runs were for 3 cuts of its faces together."]}}